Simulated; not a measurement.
{"material": "amorphous Ti₀.₈P₀.₂O₂.₁ on Ge", "family": "amorphous insulators on silicon, germanium and other cubic channels", "design": {"channel": "Ge", "host": "Ti", "guest": "P", "share": 0.2, "nitrogen": 0}, "what": "one periodic stack of amorphous Ti₀.₈P₀.₂O₂.₁ and Ge(001), with two interfaces", "formula": "Ti32Ge88O100P8", "method": "A stack is periodic, with two abrupt interfaces on Ge(001), and has no native oxide, interlayer, hydrogen or fixed charge. The insulator has just enough extra anions to take the electrons of the faces' cut bonds. The insulator was melted and quenched between the faces by the learned potential PET-MAD, with every mass set to 25 u, under restraints that keep the channel whole, its back bonds free of anions, the anions apart and the film unpolarised. Then r²SCAN relaxed it for up to about eight steps at one k-point, with the channel's inner planes held, and lined up the two sides by the potentials at their atoms. The insulator's edges are medians over 6 cells of the glass alone, which PET-MAD quenched and r²SCAN relaxed. They are from PBE0 with 1/ε∞ of exact exchange, in one snapshot of PET-MAD's zero-point and 300 K vibrations. The channel's edges are HSE06's at r²SCAN's lattice, with the valence edge raised as spin–orbit coupling raises r²SCAN's. The code is our DFT code, but for the channel's lattice and spin–orbit shift and the glass's ε∞, which are VASP's.", "check_against_measurements": {"summary": "This method failed its check, against internal photoemission from one group on 12 channels and photoemission from seven groups on silicon. Between channels, a change in the insulator's conduction edge over the channel's valence edge was 0.68 eV off (root mean square), where 0.5 was allowed and predicting no change gives 0.70. A change of insulator was 0.69 eV off for electrons, against 0.64, and 0.87 for holes, against 0.92. Without silica, both were about twice as far off as predicting no change. Against internal photoemission, the conduction edges of insulators other than silica lay 0.5 eV too low on silicon, on average, and 0.5 eV too high on germanium. Barriers for holes were 0.7 eV too high on average, and Al₂O₃'s and HfO₂'s on silicon 0.9 to 2.3 eV too high. Nine of the alloy channels weren't compared, SiGe among them. The channel's gap, which the barrier for electrons subtracts, is unchecked, as are the density, the permittivity and the bonds.", "properties": {}}, "caveats": ["The potential feels no long-range field, and it sets where the ions near the interface end up, and so the interface's dipole. Melting eight pairs again in r²SCAN moved their mean barriers by up to 0.7 eV, and the standard errors leave that out.", "A stack has a gap if r²SCAN gives it over 0.3 eV at its one k-point. The others are averaged in, and the mean is unsound if they are the majority.", "By our own rule, a cell is partly crystallised if its cations' strongest Bragg peak is over half a perfect crystal's. Glassy ones have 0.15 to 0.4 of it, and some lie between.", "The hybrid's gaps of these glasses can miss those of real films by about 2 eV either way. Silica's is 9.9 eV against a measured 8.9 (Afanas'ev and Stesmans, 2000)."], "this_stack": {"electron_barrier_ev": 1.62, "hole_barrier_ev": 3.114, "r2scan_gap_at_one_k_point_ev": 0.397}, "mean_of_all_stacks": {"electron_barrier_ev": 1.644, "hole_barrier_ev": 3.087, "percent_with_a_gap": 100.0}, "partly_crystallised": false, "strongest_bragg_peak_of_the_cations": 0.186, "mean_atom_of_the_channel_faces": {"bonds_to_insulator_anions": 2.0, "bonds_to_insulator_cations": 0.0, "bonds_along_the_face": 0.0, "share_with_under_four_bonds": 0.125}, "largest_force_left_ev_angstrom": 0.095, "quench_ps": 14.1, "structure_from_learned_potential": {"lattice_angstrom": [[11.361, 0.0, 0.0], [0.0, 11.361, 0.0], [0.0, 0.0, 30.9]], "sites_fractional": [["Ge", 0.0094, 0.0106, 0.4733], ["Ge", 0.2283, 0.2269, 0.4647], ["Ge", 0.973, 0.4802, 0.479], ["Ge", 0.2314, 0.7965, 0.4696], ["Ge", 0.4662, 0.9814, 0.4643], ["Ge", 0.7766, 0.2532, 0.4564], ["Ge", 0.5348, 0.5134, 0.4543], ["Ge", 0.7418, 0.7185, 0.4512], ["Ge", 0.112, 0.3806, 0.4213], ["Ge", 0.369, 0.1231, 0.4153], ["Ge", 0.1112, 0.8868, 0.4127], ["Ge", 0.3737, 0.6148, 0.4182], ["Ge", 0.635, 0.3649, 0.4121], ["Ge", 0.892, 0.1168, 0.4131], ["Ge", 0.6216, 0.8778, 0.4177], ["Ge", 0.8881, 0.6024, 0.4125], ["Ge", 0.0044, 0.2524, 0.3686], ["Ge", 0.2484, 0.9996, 0.3676], ["Ge", 0.998, 0.7462, 0.3686], ["Ge", 0.2432, 0.4945, 0.3715], ["Ge", 0.4973, 0.2468, 0.3694], ["Ge", 0.7496, 0.001, 0.3702], ["Ge", 0.4961, 0.754, 0.3707], ["Ge", 0.7501, 0.4972, 0.3663], ["Ge", 0.125, 0.125, 0.3217], ["Ge", 0.375, 0.375, 0.3217], ["Ge", 0.125, 0.625, 0.3217], ["Ge", 0.375, 0.875, 0.3217], ["Ge", 0.625, 0.125, 0.3217], ["Ge", 0.875, 0.375, 0.3217], ["Ge", 0.625, 0.625, 0.3217], ["Ge", 0.875, 0.875, 0.3217], ["Ge", 0.0, 0.0, 0.2757], ["Ge", 0.25, 0.25, 0.2757], ["Ge", 0.0, 0.5, 0.2757], ["Ge", 0.25, 0.75, 0.2757], ["Ge", 0.5, 0.0, 0.2757], ["Ge", 0.75, 0.25, 0.2757], ["Ge", 0.5, 0.5, 0.2757], ["Ge", 0.75, 0.75, 0.2757], ["Ge", 0.125, 0.375, 0.2298], ["Ge", 0.375, 0.125, 0.2298], ["Ge", 0.125, 0.875, 0.2298], ["Ge", 0.375, 0.625, 0.2298], ["Ge", 0.625, 0.375, 0.2298], ["Ge", 0.875, 0.125, 0.2298], ["Ge", 0.625, 0.875, 0.2298], ["Ge", 0.875, 0.625, 0.2298], ["Ge", 0.0, 0.25, 0.1838], ["Ge", 0.25, 0.0, 0.1838], ["Ge", 0.0, 0.75, 0.1838], ["Ge", 0.25, 0.5, 0.1838], ["Ge", 0.5, 0.25, 0.1838], ["Ge", 0.75, 0.0, 0.1838], ["Ge", 0.5, 0.75, 0.1838], ["Ge", 0.75, 0.5, 0.1838], ["Ge", 0.125, 0.125, 0.1379], ["Ge", 0.375, 0.375, 0.1379], ["Ge", 0.125, 0.625, 0.1379], ["Ge", 0.375, 0.875, 0.1379], ["Ge", 0.625, 0.125, 0.1379], ["Ge", 0.875, 0.375, 0.1379], ["Ge", 0.625, 0.625, 0.1379], ["Ge", 0.875, 0.875, 0.1379], ["Ge", 0.0008, 0.0024, 0.0914], ["Ge", 0.2442, 0.2558, 0.091], ["Ge", 0.9977, 0.5039, 0.0878], ["Ge", 0.2504, 0.7494, 0.0911], ["Ge", 0.498, 0.0041, 0.0912], ["Ge", 0.7535, 0.2531, 0.0879], ["Ge", 0.5072, 0.4937, 0.0935], ["Ge", 0.7566, 0.7469, 0.0909], ["Ge", 0.1315, 0.3867, 0.0401], ["Ge", 0.3689, 0.1288, 0.0465], ["Ge", 0.1233, 0.875, 0.0454], ["Ge", 0.3848, 0.6195, 0.0511], ["Ge", 0.6258, 0.3811, 0.0412], ["Ge", 0.8879, 0.1339, 0.0426], ["Ge", 0.6383, 0.8884, 0.0495], ["Ge", 0.8618, 0.6153, 0.0383], ["Ge", 0.0319, 0.2389, 0.9933], ["Ge", 0.2281, 0.0203, 0.9997], ["Ge", 0.9769, 0.7729, 0.9998], ["Ge", 0.2889, 0.4906, 0.9981], ["Ge", 0.4776, 0.2678, 0.0011], ["Ge", 0.7769, 0.9907, 0.9999], ["Ge", 0.5239, 0.7418, 0.0132], ["Ge", 0.6976, 0.5254, 0.9817], ["O", 0.8124, 0.3575, 0.7031], ["Ti", 0.2421, 0.6343, 0.7105], ["Ti", 0.2854, 0.618, 0.8954], ["Ti", 0.4694, 0.1699, 0.7506], ["O", 0.0156, 0.8894, 0.6991], ["O", 0.384, 0.3777, 0.9784], ["O", 0.4058, 0.8143, 0.9835], ["O", 0.9455, 0.0819, 0.8779], ["Ti", 0.7486, 0.414, 0.8971], ["Ti", 0.6385, 0.089, 0.5413], ["O", 0.6849, 0.2687, 0.653], ["O", 0.907, 0.2462, 0.8185], ["O", 0.7686, 0.2519, 0.9001], ["O", 0.7, 0.171, 0.4941], ["O", 0.1322, 0.7136, 0.7451], ["Ti", 0.1508, 0.9097, 0.6694], ["O", 0.8445, 0.1576, 0.7465], ["O", 0.7479, 0.9671, 0.5375], ["O", 0.8946, 0.463, 0.7759], ["O", 0.4005, 0.0556, 0.628], ["O", 0.528, 0.9078, 0.6705], ["O", 0.6259, 0.4909, 0.9265], ["O", 0.5953, 0.7794, 0.7304], ["O", 0.5389, 0.1922, 0.9581], ["O", 0.6341, 0.0411, 0.8725], ["O", 0.1269, 0.7997, 0.5116], ["Ti", 0.9919, 0.4752, 0.9313], ["O", 0.7125, 0.5053, 0.8502], ["O", 0.6276, 0.6662, 0.9808], ["P", 0.3798, 0.8707, 0.9388], ["O", 0.3906, 0.6909, 0.74], ["O", 0.5834, 0.2855, 0.7389], ["Ti", 0.7904, 0.8233, 0.5504], ["O", 0.8693, 0.5695, 0.6547], ["Ti", 0.5834, 0.6031, 0.8721], ["O", 0.2654, 0.8382, 0.7951], ["Ti", 0.0423, 0.3177, 0.6769], ["O", 0.3353, 0.7775, 0.9076], ["O", 0.2743, 0.4428, 0.5579], ["O", 0.8772, 0.8824, 0.9816], ["O", 0.4873, 0.9311, 0.9209], ["O", 0.582, 0.9708, 0.5936], ["O", 0.2168, 0.5017, 0.7401], ["O", 0.7394, 0.0386, 0.6801], ["O", 0.1101, 0.2558, 0.8718], ["O", 0.4501, 0.8787, 0.8311], ["Ti", 0.6593, 0.9481, 0.7158], ["Ti", 0.0781, 0.449, 0.7659], ["O", 0.4794, 0.6187, 0.5757], ["O", 0.3595, 0.878, 0.4826], ["O", 0.5351, 0.2625, 0.8767], ["Ti", 0.8427, 0.5211, 0.7115], ["O", 0.1845, 0.0612, 0.666], ["O", 0.1288, 0.1235, 0.9769], ["O", 0.1943, 0.2893, 0.6774], ["O", 0.021, 0.4652, 0.7063], ["P", 0.4247, 0.2358, 0.8513], ["O", 0.3055, 0.2578, 0.5158], ["Ti", 0.3589, 0.5716, 0.5379], ["O", 0.2676, 0.2422, 0.5964], ["O", 0.6529, 0.4974, 0.5958], ["O", 0.8263, 0.4766, 0.9489], ["O", 0.908, 0.4192, 0.8729], ["Ti", 0.6423, 0.1472, 0.9154], ["Ti", 0.0767, 0.7647, 0.5663], ["O", 0.2545, 0.6783, 0.5687], ["O", 0.168, 0.9879, 0.8498], ["Ti", 0.9447, 0.8133, 0.7436], ["P", 0.4807, 0.9509, 0.6234], ["Ti", 0.9418, 0.2342, 0.8785], ["P", 0.6023, 0.6228, 0.5989], ["O", 0.0337, 0.3973, 0.6258], ["O", 0.0596, 0.7584, 0.9492], ["O", 0.1522, 0.8422, 0.6136], ["P", 0.0231, 0.7423, 0.901], ["O", 0.79, 0.8734, 0.7472], ["O", 0.1371, 0.7183, 0.8747], ["O", 0.052, 0.5744, 0.8089], ["O", 0.3001, 0.6495, 0.4733], ["O", 0.0064, 0.0698, 0.7898], ["P", 0.3254, 0.3139, 0.5611], ["O", 0.0163, 0.8337, 0.8013], ["O", 0.5863, 0.6685, 0.6459], ["O", 0.5007, 0.0489, 0.513], ["O", 0.1307, 0.1148, 0.4807], ["O", 0.9895, 0.3015, 0.9421], ["O", 0.1649, 0.4659, 0.8881], ["P", 0.1905, 0.3572, 0.859], ["Ti", 0.8884, 0.5411, 0.825], ["Ti", 0.1436, 0.7241, 0.8037], ["O", 0.7291, 0.0559, 0.9523], ["O", 0.3442, 0.0647, 0.7749], ["O", 0.4303, 0.5661, 0.8836], ["Ti", 0.3987, 0.7302, 0.7984], ["O", 0.6821, 0.868, 0.8203], ["O", 0.645, 0.2108, 0.5768], ["Ti", 0.0196, 0.9711, 0.8411], ["O", 0.1545, 0.6338, 0.6573], ["O", 0.4097, 0.8367, 0.6118], ["O", 0.3227, 0.3233, 0.8696], ["O", 0.2797, 0.8242, 0.6835], ["Ti", 0.6341, 0.3828, 0.6986], ["O", 0.6843, 0.5317, 0.719], ["O", 0.0478, 0.5201, 0.9786], ["O", 0.9471, 0.1886, 0.6636], ["O", 0.6321, 0.6229, 0.4738], ["O", 0.5168, 0.398, 0.6569], ["O", 0.8627, 0.3649, 0.4817], ["O", 0.9496, 0.6285, 0.8975], ["O", 0.937, 0.8415, 0.5714], ["O", 0.618, 0.7435, 0.8918], ["Ti", 0.0168, 0.552, 0.635], ["O", 0.8136, 0.6756, 0.8094], ["Ti", 0.5813, 0.893, 0.8666], ["O", 0.2716, 0.5784, 0.9513], ["Ti", 0.3186, 0.9875, 0.8213], ["O", 0.9002, 0.6728, 0.7298], ["O", 0.9632, 0.8509, 0.8835], ["O", 0.2804, 0.9612, 0.9485], ["Ti", 0.2915, 0.1745, 0.6553], ["O", 0.4554, 0.3291, 0.5712], ["O", 0.0223, 0.622, 0.5814], ["O", 0.0339, 0.2729, 0.7523], ["O", 0.2914, 0.6374, 0.824], ["O", 0.3946, 0.1844, 0.7002], ["P", 0.9478, 0.1867, 0.776], ["Ti", 0.4855, 0.7435, 0.6876], ["O", 0.4505, 0.4877, 0.5013], ["Ti", 0.5919, 0.3411, 0.6087], ["O", 0.5547, 0.668, 0.8124], ["Ti", 0.2853, 0.7294, 0.6242], ["O", 0.4364, 0.262, 0.8033], ["O", 0.5755, 0.0445, 0.7482], ["O", 0.8191, 0.7607, 0.498], ["O", 0.3785, 0.1109, 0.8594], ["Ti", 0.693, 0.7526, 0.7839], ["O", 0.371, 0.6347, 0.6633], ["Ti", 0.8051, 0.1905, 0.6862], ["O", 0.6835, 0.7107, 0.5761], ["O", 0.1783, 0.3794, 0.8109]]}, "structure_after_r2scan": {"lattice_angstrom": [[11.361, 0.0, 0.0], [0.0, 11.361, 0.0], [0.0, 0.0, 30.9]], "sites_fractional": [["Ge", 0.0088, 0.011, 0.4767], ["Ge", 0.2272, 0.2274, 0.4648], ["Ge", 0.9654, 0.4704, 0.4825], ["Ge", 0.2273, 0.788, 0.4681], ["Ge", 0.4596, 0.975, 0.4661], ["Ge", 0.7737, 0.2446, 0.4556], ["Ge", 0.5343, 0.5098, 0.4538], ["Ge", 0.7395, 0.7142, 0.4512], ["Ge", 0.1089, 0.3824, 0.4193], ["Ge", 0.37, 0.1215, 0.4151], ["Ge", 0.1069, 0.8876, 0.4136], ["Ge", 0.3768, 0.6099, 0.4165], ["Ge", 0.636, 0.3615, 0.4122], ["Ge", 0.8931, 0.1086, 0.4137], ["Ge", 0.6188, 0.8758, 0.4172], ["Ge", 0.8916, 0.5997, 0.4126], ["Ge", 0.0013, 0.249, 0.3693], ["Ge", 0.2458, 0.9978, 0.3684], ["Ge", 0.9981, 0.7463, 0.3685], ["Ge", 0.2425, 0.4935, 0.3705], ["Ge", 0.4972, 0.2465, 0.369], ["Ge", 0.7487, 0.9999, 0.3699], ["Ge", 0.4953, 0.7516, 0.3705], ["Ge", 0.751, 0.4971, 0.367], ["Ge", 0.125, 0.125, 0.3217], ["Ge", 0.375, 0.375, 0.3217], ["Ge", 0.125, 0.625, 0.3217], ["Ge", 0.375, 0.875, 0.3217], ["Ge", 0.625, 0.125, 0.3217], ["Ge", 0.875, 0.375, 0.3217], ["Ge", 0.625, 0.625, 0.3217], ["Ge", 0.875, 0.875, 0.3217], ["Ge", 0.0, 0.0, 0.2757], ["Ge", 0.25, 0.25, 0.2757], ["Ge", 0.0, 0.5, 0.2757], ["Ge", 0.25, 0.75, 0.2757], ["Ge", 0.5, 0.0, 0.2757], ["Ge", 0.75, 0.25, 0.2757], ["Ge", 0.5, 0.5, 0.2757], ["Ge", 0.75, 0.75, 0.2757], ["Ge", 0.125, 0.375, 0.2298], ["Ge", 0.375, 0.125, 0.2298], ["Ge", 0.125, 0.875, 0.2298], ["Ge", 0.375, 0.625, 0.2298], ["Ge", 0.625, 0.375, 0.2298], ["Ge", 0.875, 0.125, 0.2298], ["Ge", 0.625, 0.875, 0.2298], ["Ge", 0.875, 0.625, 0.2298], ["Ge", 0.0, 0.25, 0.1838], ["Ge", 0.25, 0.0, 0.1838], ["Ge", 0.0, 0.75, 0.1838], ["Ge", 0.25, 0.5, 0.1838], ["Ge", 0.5, 0.25, 0.1838], ["Ge", 0.75, 0.0, 0.1838], ["Ge", 0.5, 0.75, 0.1838], ["Ge", 0.75, 0.5, 0.1838], ["Ge", 0.125, 0.125, 0.1379], ["Ge", 0.375, 0.375, 0.1379], ["Ge", 0.125, 0.625, 0.1379], ["Ge", 0.375, 0.875, 0.1379], ["Ge", 0.625, 0.125, 0.1379], ["Ge", 0.875, 0.375, 0.1379], ["Ge", 0.625, 0.625, 0.1379], ["Ge", 0.875, 0.875, 0.1379], ["Ge", 0.0001, 0.0025, 0.0915], ["Ge", 0.245, 0.2541, 0.0913], ["Ge", 0.9963, 0.5039, 0.0881], ["Ge", 0.2493, 0.7503, 0.0919], ["Ge", 0.4974, 0.0046, 0.0921], ["Ge", 0.7516, 0.2536, 0.0888], ["Ge", 0.5057, 0.4944, 0.0941], ["Ge", 0.7549, 0.7478, 0.0912], ["Ge", 0.1295, 0.3845, 0.0412], ["Ge", 0.3693, 0.1272, 0.0462], ["Ge", 0.1235, 0.8748, 0.0455], ["Ge", 0.3802, 0.6187, 0.0517], ["Ge", 0.625, 0.3821, 0.0417], ["Ge", 0.883, 0.1323, 0.0429], ["Ge", 0.6339, 0.8875, 0.0496], ["Ge", 0.8623, 0.6176, 0.0382], ["Ge", 0.0296, 0.2367, 0.9954], ["Ge", 0.2256, 0.0206, 0.001], ["Ge", 0.9767, 0.7735, 0.0011], ["Ge", 0.2854, 0.4882, 0.9995], ["Ge", 0.4761, 0.2704, 0.003], ["Ge", 0.7742, 0.9868, 0.0007], ["Ge", 0.52, 0.7397, 0.0146], ["Ge", 0.702, 0.5278, 0.9854], ["O", 0.8114, 0.3492, 0.705], ["Ti", 0.2396, 0.6409, 0.7109], ["Ti", 0.2807, 0.6158, 0.8964], ["Ti", 0.4671, 0.1597, 0.7524], ["O", 0.9991, 0.8831, 0.697], ["O", 0.3781, 0.3748, 0.9794], ["O", 0.4004, 0.8098, 0.9843], ["O", 0.9417, 0.0789, 0.8793], ["Ti", 0.743, 0.4117, 0.8991], ["Ti", 0.6409, 0.0783, 0.5403], ["O", 0.6931, 0.2632, 0.6522], ["O", 0.9061, 0.2447, 0.8206], ["O", 0.7666, 0.2485, 0.9025], ["O", 0.6931, 0.161, 0.4921], ["O", 0.122, 0.7135, 0.7456], ["Ti", 0.1294, 0.9056, 0.6644], ["O", 0.8366, 0.1535, 0.7503], ["O", 0.7561, 0.9641, 0.5388], ["O", 0.8901, 0.4601, 0.7774], ["O", 0.4175, 0.0537, 0.634], ["O", 0.5294, 0.8835, 0.6712], ["O", 0.6245, 0.4914, 0.9291], ["O", 0.6096, 0.7653, 0.7329], ["O", 0.5418, 0.1963, 0.96], ["O", 0.6242, 0.042, 0.873], ["O", 0.1196, 0.7698, 0.5088], ["Ti", 0.9886, 0.472, 0.9328], ["O", 0.7077, 0.5032, 0.8524], ["O", 0.6248, 0.6655, 0.9827], ["P", 0.374, 0.868, 0.9402], ["O", 0.393, 0.6943, 0.7405], ["O", 0.5858, 0.2689, 0.7377], ["Ti", 0.7911, 0.8162, 0.5503], ["O", 0.8709, 0.5625, 0.6565], ["Ti", 0.5807, 0.6007, 0.8759], ["O", 0.2634, 0.8341, 0.796], ["Ti", 0.0373, 0.3053, 0.6811], ["O", 0.3295, 0.7767, 0.9081], ["O", 0.2814, 0.4361, 0.5593], ["O", 0.8737, 0.8785, 0.9823], ["O", 0.4814, 0.9297, 0.9226], ["O", 0.5853, 0.9541, 0.5952], ["O", 0.2132, 0.508, 0.7419], ["O", 0.7324, 0.0314, 0.6819], ["O", 0.1081, 0.2529, 0.8735], ["O", 0.4473, 0.8756, 0.8327], ["Ti", 0.66, 0.9373, 0.7185], ["Ti", 0.0781, 0.4488, 0.7672], ["O", 0.4834, 0.6114, 0.5754], ["O", 0.3469, 0.8786, 0.4841], ["O", 0.5311, 0.261, 0.8782], ["Ti", 0.8393, 0.5146, 0.7128], ["O", 0.1837, 0.0524, 0.66], ["O", 0.1258, 0.1226, 0.9782], ["O", 0.1899, 0.2774, 0.6798], ["O", 0.0182, 0.4593, 0.7077], ["P", 0.4227, 0.2322, 0.8523], ["O", 0.3035, 0.2516, 0.5164], ["Ti", 0.3609, 0.5666, 0.5381], ["O", 0.2743, 0.2378, 0.5978], ["O", 0.6565, 0.4832, 0.5931], ["O", 0.8245, 0.4727, 0.9499], ["O", 0.9042, 0.4149, 0.8745], ["Ti", 0.6399, 0.1446, 0.9173], ["Ti", 0.0755, 0.7402, 0.5644], ["O", 0.2563, 0.6704, 0.5694], ["O", 0.1631, 0.9827, 0.8514], ["Ti", 0.943, 0.8075, 0.7445], ["P", 0.4837, 0.9415, 0.6253], ["Ti", 0.9387, 0.2314, 0.8811], ["P", 0.6082, 0.609, 0.5964], ["O", 0.0253, 0.3802, 0.629], ["O", 0.0573, 0.7577, 0.9497], ["O", 0.1422, 0.828, 0.6108], ["P", 0.0195, 0.7392, 0.9019], ["O", 0.7917, 0.8747, 0.7515], ["O", 0.1329, 0.7159, 0.875], ["O", 0.05, 0.5705, 0.8096], ["O", 0.3051, 0.6465, 0.471], ["O", 0.0026, 0.0667, 0.7913], ["P", 0.3309, 0.3067, 0.5612], ["O", 0.014, 0.8309, 0.8021], ["O", 0.5965, 0.6513, 0.6439], ["O", 0.4988, 0.0361, 0.5153], ["O", 0.1247, 0.1227, 0.4807], ["O", 0.9877, 0.2989, 0.9437], ["O", 0.1634, 0.4639, 0.8877], ["P", 0.1876, 0.3536, 0.8596], ["Ti", 0.8881, 0.5349, 0.8273], ["Ti", 0.1424, 0.7231, 0.8045], ["O", 0.7243, 0.0463, 0.9521], ["O", 0.3392, 0.06, 0.7773], ["O", 0.4265, 0.5647, 0.8847], ["Ti", 0.3994, 0.7272, 0.7998], ["O", 0.6841, 0.8679, 0.8246], ["O", 0.6521, 0.1952, 0.5777], ["Ti", 0.0146, 0.9676, 0.8425], ["O", 0.1586, 0.6168, 0.6581], ["O", 0.3972, 0.8418, 0.6108], ["O", 0.3204, 0.3211, 0.8691], ["O", 0.2476, 0.8172, 0.6831], ["Ti", 0.6332, 0.3699, 0.6978], ["O", 0.6768, 0.5208, 0.7165], ["O", 0.0433, 0.5217, 0.9793], ["O", 0.9462, 0.172, 0.669], ["O", 0.6325, 0.618, 0.4739], ["O", 0.5162, 0.3798, 0.655], ["O", 0.8589, 0.3547, 0.4824], ["O", 0.9475, 0.6245, 0.8987], ["O", 0.9356, 0.8189, 0.5721], ["O", 0.6131, 0.7417, 0.8948], ["Ti", 0.0182, 0.5358, 0.6375], ["O", 0.8155, 0.6734, 0.8148], ["Ti", 0.5773, 0.8922, 0.869], ["O", 0.2676, 0.5756, 0.9519], ["Ti", 0.3147, 0.9831, 0.8237], ["O", 0.8854, 0.6685, 0.7326], ["O", 0.9575, 0.8463, 0.8841], ["O", 0.275, 0.9587, 0.9498], ["Ti", 0.2913, 0.1678, 0.6563], ["O", 0.4625, 0.3161, 0.5685], ["O", 0.0261, 0.5985, 0.5824], ["O", 0.0273, 0.2676, 0.753], ["O", 0.2895, 0.6348, 0.8245], ["O", 0.3863, 0.1784, 0.7039], ["P", 0.9433, 0.1835, 0.7783], ["Ti", 0.5089, 0.7195, 0.6895], ["O", 0.4507, 0.4829, 0.5011], ["Ti", 0.5976, 0.3267, 0.6076], ["O", 0.555, 0.668, 0.8144], ["Ti", 0.2828, 0.7303, 0.6248], ["O", 0.4377, 0.2556, 0.8042], ["O", 0.5678, 0.0281, 0.7499], ["O", 0.8184, 0.7595, 0.497], ["O", 0.3745, 0.1083, 0.861], ["Ti", 0.6973, 0.7506, 0.7891], ["O", 0.3748, 0.6432, 0.6647], ["Ti", 0.8026, 0.18, 0.6895], ["O", 0.6877, 0.697, 0.5735], ["O", 0.1731, 0.3728, 0.8113]]}, "definitions": "The barrier for holes is the channel's valence edge less the insulator's, and that for electrons is the insulator's conduction edge less the channel's. By our own rule, the glass's valence edge passes over one filled level for every 20 anions, which in oxides usually puts it 0.2 to 0.7 eV under the highest, and with nitrogen can put it further. Its conduction edge passes over up to as many empty levels that are spread over fewer than ten atoms.", "run_times": ["r²SCAN and HSE06 on the channel's crystal in our DFT code (8 atoms): 44 s on 16 vCPUs (Intel Xeon).", "melt, quench and vibrations of the glass with PET-MAD, 6 runs (93 atoms): 1,684 to 2,780 s each on 4 vCPUs (AMD EPYC).", "r²SCAN relaxation of the glass in our DFT code, 6 runs (93 atoms): 206 to 872 s each on 16 vCPUs (AMD EPYC, Intel Xeon).", "levels of the glass in our DFT code, once with HSE06 and twice with dielectric-dependent PBE0, 6 runs (93 atoms): 233 to 575 s each on 16 vCPUs (AMD EPYC, Intel Xeon).", "melt and quench of the insulator on the channel with PET-MAD, 10 runs (228 atoms): 474 to 2,053 s each on 16 vCPUs (AMD EPYC, Intel Xeon).", "r²SCAN relaxation of the stack in our DFT code, 10 runs (228 atoms): 266 to 1,125 s each on 16 vCPUs (AMD EPYC, Intel Xeon)."]}